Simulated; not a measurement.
{"film": "amorphous InGaZnO₄ of low density (4.75 g/cm³)", "defect": "one added H", "series": "Added H atoms in amorphous InGaZnO₄ of low density (4.75 g/cm³), from site to site", "method": "Plane-wave PAW DFT in our DFT code, at the one k-point (¼, ¼, ¼) and at the film's own fixed lattice. r²SCAN found the structures, with the middle of a smooth cutoff at 330 eV in the searches and then at 540 eV. HSE06, DD-PBE0 and HISS are single points at those structures, at 510 eV. DD-PBE0 has 1/ε∞ = 0.337 of exact exchange, by the film's calculated ε∞, and HISS is a double range-separated hybrid. An even number of electrons was relaxed without spin, and then tested for a lower magnetic state in r²SCAN, but in the hybrids only at saddles with a narrow gap. \"HSE06, relaxed\" is no single point, but has each structure converged again in HSE06. At each charge DFT relaxed starting structures about the site, and for a full shell that stayed there a learned potential proposed more. The lowest form at the site was taken, which needn't be the lowest in the cell. Where hops were searched, it then settled, step by step, into any lower minimum that it reaches with its electrons kept, either over less than 0.2 eV or, if that minimum is no hop away, by a way no higher than its lowest hop. Values are for the settled form unless they say otherwise. H was searched throughout one sphere, of radius 3.5 Å about an O, so its forms lie at different places. At +1 it's a hydroxyl. At −1 it was searched as H⁻ on metal, and separately as a hydroxyl beside two electrons that metals trap within 4.2 Å of the H, and a level takes the lower of those in each method unless it says otherwise. That second search mostly began by drawing two metals together as the O between them made way. It had no learned potential, hops or settling, so how fast its form arises is unknown, and charge 0 wasn't started from it. A formation energy has the Fermi level at the conduction edge, counts O from ½O₂ and H from ½H₂ at rest, and has Kumagai and Oba's correction for a charge's images. A level (q/q′) is the Fermi level at which those charges tie. Levels are counted from the same method's conduction edge in the perfect cell, with its atoms at rest, so a negative one is in the gap and a positive one in the band. That edge is at Γ, from a 2×2×2 mesh. Electrons that spread over more than a quarter of the atoms are the band's, and give no value. Atoms' shares and charges, lengths and harmonic wavenumbers are r²SCAN's. A free energy adds the ideal gas and three modes for each atom that comes or goes, and no other change in the film's vibrations or edges. To see whether the glass itself had relaxed, each full shell's form was undone, with any missing O put back in the best of up to 25 holes. A form one hop away wasn't, and may include such a gain. It's the end of one of the lowest few hops, and others may end lower. In, Ga and Zn count as bonded to O within 2.65, 2.35 and 2.5 Å, and to H within 2.45, 2.2 and 2.25. A bond to O is broken or made if it passes that by 0.15 Å on both sides. Coordinates are in Å from the O, the vacant site, the H or the middle of two H.", "film's_making": "The film is modelled by 8 cubic, periodic and stoichiometric cells of 168 atoms, with no surface and no hydrogen of their own. A learned potential cooled each from a melt, at 10 K/ps from 1,900 to 700 K, in a swollen box that it then released, which left it less dense, with wider voids. r²SCAN relaxed the cells to zero pressure, though a cube keeps a shear stress of about 1 GPa, and aged them: it put a vacancy (neutral, and +2) or a proton at each O, or a hydride beside each metal atom, relaxed, undid that and relaxed again, and kept any form that was over 0.04 eV lower with no O–O or metal–metal bond. A wider search can still find lower ones. A sputtered or ALD film isn't made so, and its structure may differ.", "known_errors": "At 34 sites r²SCAN's search was repeated with twice the effort and another seed. Of their 60 forms, 49 kept their energy within 0.05 eV. Seven came out lower, by up to 0.4 eV (about 30% of r²SCAN's gap), and four higher, by up to 0.75. Forms in five compositions were relaxed again in cells eight times as large, in r²SCAN at the lower cutoff and with no new search. Some bare vacancies then gave their electrons to the band, and fell by 0.4 to 1.5 eV (30% of r²SCAN's gap or more), so the small cell can hold forms that a film wouldn't. They were all three neutral ones whose filled level lay within 0.3 eV of the conduction edge, three of 13 from there to 0.7, and seven of nine at +1 within 0.6, but none of 13 deeper forms. With electrons kept at the defect, 39 levels moved by 0.05 eV (root mean square; 4% of that gap), and 81 formation energies by 0.06, but 20 others, in which more than five atoms move over 0.5 Å, by 0.18 (15%). At the same structures, 16 r²SCAN levels differed in VASP by 0.04 eV, and 40 formation energies by 0.07 (root mean squares; 3 and 5% of the gap). From each method's conduction edge, 29 levels lay on average 0.57 eV higher in r²SCAN than in the RPA with G₀W₀'s edge, and 0.40 higher in HSE06 (19 and 14% of G₀W₀'s gap). DD-PBE0's and HISS's differed from the RPA's by 2 and 5% of it (root mean squares), though their gaps are 17% wider. Those tests were made before the hydroxyl was searched at −1. With about twice the starts its energy stayed within 0.05 eV at 17 of 24 sites, fell at six, by up to 0.3 eV (about 25% of r²SCAN's gap), and rose at one, by 0.4. A site then also starts from the whole cell's other minima, which lowered about one in eight, by a median of 0.3 eV and up to 1.2. Others may be missed by as much. In cells eight times as large, 20 forms with two electrons trapped beside one H were relaxed again too. Five of the nine whose filled level lay over r²SCAN's conduction edge or within 0.3 eV of it gave them to the band, but none of 11 deeper ones. With their electrons kept, their levels moved by 0.05 eV (root mean square; 3% of r²SCAN's gap). With the hydroxyl, 13 r²SCAN levels differed in VASP by 0.02 eV (2% of the gap), and 11 lay on average 0.57 eV over the RPA's, HSE06's 0.36 over, DD-PBE0's 0.04 under and HISS's 0.06 over (19, 12, 1 and 2% of G₀W₀'s gap). The correction for images puts its whole charge at the H, which by a model of two point charges lowers its level by about 0.02 eV.", "lab_check": "We found no measured thermodynamic level or formation energy of this defect in an amorphous film, so those and their trends with composition are unchecked. r²SCAN and HSE06 make H a shallow donor in crystalline ZnO, In₂O₃ and β-Ga₂O₃, as H or muonium is observed to be, while DD-PBE0 and HISS put its (+1/−1) level 0.3 eV under β-Ga₂O₃'s conduction edge. In dense amorphous InGaZnO₄ each method makes the lowest H⁺ stabler than the lowest H⁻ up to the conduction edge, in all eight cells, and in HSE06 no neutral atom was stable at any of 58 sites, as measured carriers and muons imply. A hydroxyl beside two trapped electrons, which was searched after that check, is stabler than the cell's lowest H⁺ at the edge in one of them in DD-PBE0 and HISS, and in none in r²SCAN or HSE06. With no bar set, H⁻'s filled level there (at the 50 or so sites where it stood out from the valence band) was on average 27% shallower in HSE06 than a measured state that grows with H but may be OH's, and 3 to 6% deeper in HISS and DD-PBE0. Five of hydrogen's harmonic wavenumbers in crystalline ZnO and In₂O₃ were 5.3% from measured ones in r²SCAN (root mean square, with the stretches' anharmonicity taken out), which just misses our bar of 5%. HSE06's gap of amorphous InGaZnO₄ is 21% under measured ones, and DD-PBE0's and HISS's are 8 to 9% over.", "cell": {"atoms": "In24 Ga24 Zn24 O96", "side_Å": 13.92, "film's_density_g/cm³": 4.75}, "site": "cell 1, site 143, an O that was chosen at random, apart from its cell's others", "cell's_gap_eV": {"r²SCAN": 1.61, "HSE06": 2.76, "DD-PBE0": 4.31, "HISS": 3.64, "HSE06, relaxed": 2.82}, "calculated_static_permittivity_in_the_correction": 8.0, "charges": [{"charge": "+1", "starting_structures": "48, of which 13 went to another place or bonding", "hydrogen_is": "a hydroxyl", "hydrogen": [{"nearest_O_Å": 0.967, "next_O_Å": 2.39, "between_those_O_Å": 2.82, "nearest_O's_metals": "Ga at 1.91 Å (4 O), In at 2.14 Å (5 O)", "Bader_charge_e": 0.57}], "from_the_chosen_site_Å": 3.26, "film's_change": {"furthest_move": "In by 2.07 Å", "move_over_0.5_Å": "2 In, 4 Zn and 7 O", "bonds_broken": "3 In–O and 4 Zn–O", "bonds_made": "2 In–O and 4 Zn–O"}, "atoms_within_3.5_Å_xyz": "H 0.00 0.00 0.00; O 0.51 -0.34 0.75; Ga 2.22 0.52 0.70; O -0.74 -1.92 -1.22; In 0.52 -2.44 0.34; O 1.50 2.13 0.09; O -1.82 0.97 -2.05; Zn -0.06 2.67 1.19; In -2.57 -0.90 -1.28; O -1.91 2.12 1.34; O 3.38 -0.40 -0.40; O 1.10 -0.18 -3.27", "H's_wavenumbers_cm⁻¹": [3725, 964, 615], "formation_energy_eV": {"r²SCAN": -0.84, "HSE06": -0.62, "DD-PBE0": 0.12, "HISS": -0.17, "HSE06, relaxed": -0.57}, "of_which_the_images'_correction_in_r²SCAN_eV": 0.16}, {"charge": "0", "searched_without": "any start from the hydroxyl beside trapped electrons, which with one electron may be a form too, and the lowest", "starting_structures": "2, of which 1 trapped their charge elsewhere in the film and 1 gave electrons to the conduction band", "no_form": "r²SCAN found none here, and the hybrids weren't tried."}, {"charge": "−1", "searched_as": "H⁻ on metal", "starting_structures": "45, of which 6 went to another place or bonding and 2 gave electrons to the conduction band", "hydrogen_is": "H on metal", "hydrogen": [{"nearest_O_Å": 2.682, "its_metals": "Ga at 1.61 Å (3 O), In at 2.21 Å (5 O)", "Bader_charge_e": -0.44}], "from_the_chosen_site_Å": 2.77, "film's_change": {"furthest_move": "Ga by 1.00 Å", "move_over_0.5_Å": "1 Ga and 1 O", "bonds_broken": "1 Ga–O", "bonds_made": "1 In–O"}, "atoms_within_3.5_Å_xyz": "H 0.00 0.00 0.00; Ga 0.91 1.32 -0.13; In -1.78 0.76 -1.06; O -0.42 2.51 -0.84; O 1.48 1.77 1.57; O -0.86 -0.33 -2.69; O 2.30 1.11 -1.30; O -2.37 1.45 0.89; O -2.93 -0.91 -1.03; O 3.16 -0.81 1.13", "H's_wavenumbers_cm⁻¹": [1720, 859, 651], "formation_energy_eV": {"r²SCAN": 0.73, "HSE06": 0.59, "DD-PBE0": -0.05, "HISS": 0.26, "HSE06, relaxed": 0.56}, "of_which_the_images'_correction_in_r²SCAN_eV": 0.12, "to_add_for_a_free_energy_eV": {"for its H, against 0.05 bar of H₂": {"100 °C": 0.32}}}, {"charge": "−1", "searched_as": "a hydroxyl beside two trapped electrons", "starting_structures": "96, of which 27 gave electrons to the conduction band, 10 went to another place or bonding and 14 trapped their charge elsewhere in the film", "hydrogen_is": "a hydroxyl", "hydrogen": [{"nearest_O_Å": 0.992, "next_O_Å": 1.8, "between_those_O_Å": 2.79, "nearest_O's_metals": "Ga at 1.92 Å (4 O), In at 2.21 Å (5 O)", "Bader_charge_e": 0.62}], "trapped_electrons": {"of_the_highest_filled_level": "In with 2 O has 50% (and gains 1.07 e)"}, "from_the_chosen_site_Å": 2.7, "film's_change": {"furthest_move": "In by 1.70 Å", "move_over_0.5_Å": "4 In, 6 O, 2 Zn and 1 Ga", "bonds_broken": "5 In–O", "bonds_made": "3 In–O, 2 Ga–O and 2 Zn–O"}, "atoms_within_3.5_Å_xyz": "H 0.00 0.00 0.00; O -0.03 0.92 -0.37; O 0.17 -1.70 0.57; Ga -0.93 0.94 -2.07; Zn -1.38 -1.69 1.65; In 1.80 2.13 -0.15; O -2.77 -0.75 0.50; O -1.74 -0.64 -2.48; In 2.33 -1.66 1.25; In 1.88 -0.57 -2.46; O 2.60 1.05 1.47; O 0.62 1.07 -3.03; O 2.87 -1.44 -0.84; Ga -2.97 -1.19 -1.21; In -0.07 -3.39 -0.61; O 0.36 -2.37 -2.51", "H's_wavenumbers_cm⁻¹": [3201, 1134, 808], "trapped_electrons'_Kohn–Sham_level_eV": {"r²SCAN": -0.4, "HSE06": -0.88, "DD-PBE0": -2.07, "HISS": -1.23, "HSE06, relaxed": -1.09}, "formation_energy_eV": {"r²SCAN": 0.03, "HSE06": -0.09, "DD-PBE0": -0.4, "HISS": 0.17, "HSE06, relaxed": -0.15}, "of_which_the_images'_correction_in_r²SCAN_eV": 0.07, "relaxed_at_+1,_in_r²SCAN_at_the_lower_cutoff": {"over_the_form_given_at_+1_eV": 1.43, "film's_furthest_atom_from_its_first_place_Å": 1.32}}], "level_(+1/−1)_from_the_conduction_edge_eV": {"r²SCAN": 0.44, "HSE06": 0.26, "DD-PBE0": -0.26, "HISS": 0.17, "HSE06, relaxed": 0.21}, "that_level_with_each_form_at_−1_eV": {"searched as H⁻ on metal": {"r²SCAN": 0.79, "HSE06": 0.6, "DD-PBE0": -0.08, "HISS": 0.22, "HSE06, relaxed": 0.56}, "searched as a hydroxyl beside two trapped electrons": {"r²SCAN": 0.44, "HSE06": 0.26, "DD-PBE0": -0.26, "HISS": 0.17, "HSE06, relaxed": 0.21}}, "stable_charge_at_the_conduction_edge,_before_any_hop": {"r²SCAN": "+1", "HSE06": "+1", "DD-PBE0": "−1", "HISS": "+1", "HSE06, relaxed": "+1"}, "those_methods_agree_on_it": false, "notes": ["In the second form at −1, the film doesn't go back once the defect is undone, but in r²SCAN stays 0.30 eV over where it began."], "note_on_the_runs": "A run of rough relaxations has up to four, with the time of all and the steps of the longest.", "run_times": ["rough r²SCAN relaxations of a search, in our DFT code, 28 runs (168 to 169 atoms): 71 to 742 s each on 8 vCPUs (AMD EPYC).", "relaxations with a learned potential, and not DFT, 2 runs (169 atoms): 7 s each on one shared H100.", "rough r²SCAN relaxations of a search, in our DFT code, 29 runs (168 to 169 atoms): 152 to 4,063 s each on 4 vCPUs (AMD EPYC, Intel Xeon).", "r²SCAN relaxation and single point, in our DFT code, 5 runs (168 to 169 atoms): 191 to 336 s each on 8 vCPUs (AMD EPYC, Intel Xeon).", "single points in HSE06, DD-PBE0, HISS, with the search for lower states, in our DFT code, 2 runs (169 atoms): 46 to 79 s each on one H100.", "HSE06 relaxation and single point, in our DFT code, 2 runs (169 atoms): 28 to 34 s each on one H100.", "r²SCAN force constants by finite differences, in our DFT code, 3 runs (169 atoms): 249 to 617 s each on 8 vCPUs (AMD EPYC, Intel Xeon).", "single points in HSE06, DD-PBE0, HISS, with the search for lower states, in our DFT code, 2 runs (168 to 169 atoms): 44 to 48 s each on one H200.", "HSE06 relaxation and single point, in our DFT code, 2 runs (168 to 169 atoms): 23 to 29 s each on one H200.", "the molecule H₂ in each method, in our DFT code (2 atoms): 55 s on one H200.", "rough r²SCAN relaxations of a search, in our DFT code (168 atoms): 8 s on one H200.", "r²SCAN relaxation and single point, in our DFT code (168 atoms): 14 s on one H200.", "single points in r²SCAN, HSE06, DD-PBE0, HISS, with the search for lower states, in our DFT code (168 atoms): 162 s on one H200.", "single points in HSE06, with the search for lower states, in our DFT code (168 atoms): 43 s on one H200."]}